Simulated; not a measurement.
{"formula": "Hg4CdAs2I4", "space_group": "P2_1", "property": "electric field gradients and quadrupole couplings", "method": {"name": "r²SCAN+rVV10", "program": "dft", "known_error": "These runs use's own PAW data, which differ from the ground state's."}, "notes": ["The gradients are for atoms at rest. Vzz is the tensor's principal value of largest size. A coupling is the size of eQVzz/h, for the isotope's tabulated quadrupole moment Q (Stone, IAEA, INDC(NDS)-0833, 2021). A site's number counts its element's sites in the structure's order.", "Spin–orbit coupling is left out, which can move the gradients at and beside Hg and I. In our tests it moved some heavy elements' by next to nothing, and Bi's in Bi₂Se₃ by over half.", "The remaining notes are on the crystal's structure and ground state.", "With spin–orbit coupling a gap in r²SCAN+rVV10 is usually too narrow, so it needn't be nearer the real one than the gap without."], "caution": "Some of these results are doubtful; see the notes after them.", "values": {"sites": {"Hg1": {"Vzz_1e21_V_per_m2": -64.2, "asymmetry": 0.14, "Vzz_axis": "towards a neighbouring As", "isotope": "201Hg", "quadrupole_coupling_size_MHz": 601, "highest_NQR_line_MHz": 301}, "Hg2": {"Vzz_1e21_V_per_m2": -68.5, "asymmetry": 0.1, "Vzz_axis": "towards a neighbouring As", "isotope": "201Hg", "quadrupole_coupling_size_MHz": 641, "highest_NQR_line_MHz": 321}, "Hg3": {"Vzz_1e21_V_per_m2": -67.0, "asymmetry": 0.09, "Vzz_axis": "towards a neighbouring As", "isotope": "201Hg", "quadrupole_coupling_size_MHz": 627, "highest_NQR_line_MHz": 314}, "Hg4": {"Vzz_1e21_V_per_m2": -67.3, "asymmetry": 0.15, "Vzz_axis": "towards a neighbouring As", "isotope": "201Hg", "quadrupole_coupling_size_MHz": 630, "highest_NQR_line_MHz": 316}, "Cd": {"Vzz_1e21_V_per_m2": 4.61, "asymmetry": 0.39}, "As1": {"Vzz_1e21_V_per_m2": -1.26, "asymmetry": 0.47, "isotope": "75As", "quadrupole_coupling_size_MHz": 9.44, "highest_NQR_line_MHz": 4.89}, "As2": {"Vzz_1e21_V_per_m2": 0.78, "asymmetry": 0.37, "isotope": "75As", "quadrupole_coupling_size_MHz": 5.88, "highest_NQR_line_MHz": 3.01}, "I1": {"Vzz_1e21_V_per_m2": 28.6, "asymmetry": 0.83, "isotope": "127I", "quadrupole_coupling_size_MHz": 476, "highest_NQR_line_MHz": 130}, "I2": {"Vzz_1e21_V_per_m2": 26.7, "asymmetry": 0.12, "isotope": "127I", "quadrupole_coupling_size_MHz": 445, "highest_NQR_line_MHz": 133}, "I3": {"Vzz_1e21_V_per_m2": 24.9, "asymmetry": 0.5, "isotope": "127I", "quadrupole_coupling_size_MHz": 414, "highest_NQR_line_MHz": 119}, "I4": {"Vzz_1e21_V_per_m2": 19.4, "asymmetry": 0.73, "isotope": "127I", "quadrupole_coupling_size_MHz": 323, "highest_NQR_line_MHz": 89.2}}}, "structure": {"cell": {"a": 7.933, "b": 12.98, "c": 8.115, "beta": 115.77}, "sites": [["Hg", "2a", 0.016, 0, 0.4411], ["Hg", "2a", 0.0357, 0.9616, 0.947], ["Hg", "2a", 0.1764, 0.2341, 0.8294], ["Hg", "2a", 0.4667, 0.4938, 0.0744], ["Cd", "2a", 0.4942, 0.7773, 0.4995], ["As", "2a", 0.1479, 0.4234, 0.8739], ["As", "2a", 0.1953, 0.0452, 0.7739], ["I", "2a", 0.1857, 0.1808, 0.2413], ["I", "2a", 0.1994, 0.7552, 0.5947], ["I", "2a", 0.3651, 0.752, 0.1238], ["I", "2a", 0.3795, 0.4846, 0.4457]], "relaxed_in": "r²SCAN+rVV10", "starting_structure": "a calculated one from the Materials Project"}, "ground_state": {"method": "r²SCAN+rVV10", "program": "dft", "energy_above_hull_meV_per_atom": 0, "magnetic_order": "none"}, "notes_on_the_results": {"notes": ["We haven't compared a gradient at Hg1, Hg2, Hg3 and Hg4 with measurement, so the known error doesn't cover it.", "Where the asymmetry is near 1, Vzz's sign and axis say little.", "The remaining notes are on the crystal's structure and ground state.", "The ground state's band edges weren't searched for again with spin–orbit coupling, so its gap with that may be too wide.", "At its size, the gap in r²SCAN+rVV10 is typically 20 to 40% too narrow, by our tests, and can be under half the real one."]}, "run_times": {"this_property": ["r²SCAN+rVV10 single point with electric field gradients (22 atoms, 48 k-points): 2.0 min on 4 vCPUs (Intel Xeon)."]}}